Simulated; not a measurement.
{"formula": "LaY2In", "space_group": "P4/mmm", "property": "a calculation that gave no result", "of": {"calculation": "the spins' linear response", "settings": {"transition": "Néel", "functional": "r2SCAN"}}, "method": {"name": "the spins' linear response, for the crystal as relaxed in r²SCAN", "program": "dft"}, "caution": "The crystal's structure or ground state is in some doubt; see the notes after the results.", "structure": {"cell": {"a": 3.744, "c": 8.914}, "sites": [["La", "1a", 0, 0, 0], ["Y", "2h", 0.5, 0.5, 0.2857], ["In", "1b", 0, 0, 0.5]], "relaxed_in": "r²SCAN", "starting_structure": "a calculated one from the Alexandria database"}, "ground_state": {"method": "r²SCAN", "program": "dft", "energy_above_hull_meV_per_atom": 47, "magnetic_order": "antiferromagnetic"}, "notes_on_the_results": {"notes": ["The calculation in r²SCAN gave no ordering temperature. The response couldn't be completed, as happens where a moment dies on the finer mesh or the state is unstable, so there are no values.", "The remaining notes are on the crystal's structure and ground state.", "DFT often gives a metal weak moments that the real one lacks, so this one's may not be real."]}, "run_times": {"this_calculation": ["r²SCAN single point (4 atoms, 147 k-points, spin-polarised, light settings): 11 s on 4 vCPUs (AMD EPYC).", "r²SCAN single point with exchange couplings, stopped by an error (4 atoms, 1,014 k-points, spin-polarised): 48 s on 16 vCPUs (AMD EPYC).", "Together these used 14 vCPU-minutes."]}}